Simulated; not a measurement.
{"formula": "CoPd2Cu", "space_group": "R3m", "property": "relaxed structure and formation energy", "method": {"name": "r²SCAN", "program": "dft", "known_error": "On magnetic metals in our tests, it missed measured formation enthalpies by 0.08 eV per atom and volumes by 2% on average. Its competing phases and elements may have used any of our builds. Put on one zero, their energies agreed within 0.13 meV per atom in nine of ten, but about one magnetic run in fifty ended in another state."}, "notes": ["A learned potential took the relaxation's first steps, and DFT finished it. No distortion of lower symmetry was looked for, except any that an order of spins or orbitals brings, so the crystal may be unstable against one.", "The hull is built from a list of measured and predicted phases of these elements, in the same method. Most of those were relaxed by a learned potential and then loosely by DFT, which in a few left the potential's cell as it was.", "In our tests the cohesive energies of 22 transition metals missed by 0.4 eV per atom on average, and a compound carries its elements' errors in proportion.", "The states at the Fermi level are averaged over about 0.1 eV.", "A label such as Pd1 counts that element's sites, in the structure's order.", "The formation energy is relative to ferromagnetic fcc Co (lower in r²SCAN than its usual form), fcc Pd (ferromagnetic in r²SCAN, unlike the real metal; the moments lower that metal by about 10 meV per Pd atom) and fcc Cu.", "r²SCAN puts the magnetic metals Cr, Fe and Co too low in energy beside many of their compounds, so one that has been made can seem unstable, most of all where that element is among its competing phases. In our tests, the formation energies of CoSb, Co₂P, Zr₂Co, HfCo₂, FeGe, FeSi and Cr₃Si lay about 0.1 to 0.2 eV per atom above measured ones, but those of Pt's alloys with Cr or Fe (CrPt₃, FePt, FePt₃ and Fe₃Pt) lay about as far below.", "r²SCAN can give a metal moments that are too large, or that the real one lacks, and can choose the wrong order."], "values": {"formation_energy_eV_per_atom": 0.027, "energy_above_hull_meV_per_atom": 98, "cohesive_energy_eV_per_atom": 4.18, "band_gap_eV": 0.0, "states_at_fermi_level_per_eV_per_atom": 0.85, "unenhanced_sommerfeld_coefficient_mJ_per_K2_per_mol_of_atoms": 2.01, "density_g_per_cm3": 10.45, "volume_Å3_per_atom": 13.33, "magnetic_order": "ferromagnetic", "kind_of_order_is_decided_in_this_method": true, "net_moment_μB_per_formula_unit": 2.48, "dimensions_of_bonding": 3, "is_polar": true, "nearest_neighbours_Å": {"Co–Pd": 2.62, "Pd–Cu": 2.65}, "neighbours": {"Co": "6 Pd at 2.62 Å and 6 Co at 2.69 Å [cuboctahedron]", "Pd1": "3 Co at 2.62 Å, 3 Cu at 2.65 Å and 6 Pd at 2.69 Å [anticuboctahedron]", "Pd2": "3 Co at 2.62 Å, 3 Cu at 2.65 Å and 6 Pd at 2.69 Å [cuboctahedron]", "Cu": "6 Pd at 2.65 Å and 6 Cu at 2.69 Å [anticuboctahedron]"}, "lowest_mixture_of_other_formulas": [{"formula": "PdCu", "space_group": "Pm-3m", "share_of_atoms": 0.5, "formation_energy_eV_per_atom": -0.124, "structure_is_from": "the Materials Project"}, {"formula": "CoPd2", "space_group": "I4/mmm", "share_of_atoms": 0.375, "formation_energy_eV_per_atom": -0.025, "structure_is_from": "Alexandria"}, {"formula": "Co", "share_of_atoms": 0.125}], "energy_above_that_mixture_meV_per_atom": 98}, "structure": {"cell": {"a": 2.688, "c": 25.562}, "sites": [["Co", "3a", 0, 0, 0], ["Pd", "3a", 0, 0, 0.4158], ["Pd", "3a", 0, 0, 0.5841], ["Cu", "3a", 0, 0, 0.1667]], "relaxed_in": "r²SCAN", "before_relaxation": {"source": "a calculated one from the Alexandria database", "space_group": "R3m", "cell": {"a": 2.723, "c": 25.667}, "sites": [["Co", "3a", 0, 0, 0], ["Pd", "3a", 0, 0, 0.4154], ["Pd", "3a", 0, 0, 0.5845], ["Cu", "3a", 0, 0, 0.1667]]}}, "notes_on_the_results": {"notes": ["Another structure of this formula, one built by analogy with a form of MnPd₂Cu, in space group Fm-3m, lies 81 meV per atom below the crystal. That structure has a formation energy of −0.054 eV per atom and 13.4 Å³ per atom, and is listed with 4 atoms in its primitive cell. On its own mesh of k-points, that structure's gap is zero in r²SCAN."]}, "run_times": {"relaxation_and_ground_state": ["The learned potential PET-OMat, first guess at the structure, which DFT may not use (4 atoms): 9 s on 4 vCPUs (AMD EPYC).", "r²SCAN single point, 8 runs: from 11 s (4 atoms, 675 k-points, light settings) to 34 s (8 atoms, 361 k-points, spin-polarised, light settings) on 4 vCPUs (Intel Xeon), summing to 2.6 min.", "r²SCAN single point, 9 runs (spin-polarised): from 22 s (8 atoms, 392 k-points, light settings) to 3.0 min (16 atoms, 480 k-points) on 16 vCPUs (Intel Xeon), summing to 13 min.", "r²SCAN relaxation (4 atoms, 784 k-points, spin-polarised, 6 steps): 31 s on 4 vCPUs (Intel Xeon).", "r²SCAN relaxation, 9 runs (spin-polarised): from 34 s (8 atoms, 336 k-points, 6 steps) to 5.7 min (16 atoms, 480 k-points, 4 steps) on 16 vCPUs, summing to 19 min.", "r²SCAN single point with band energies (4 atoms, 5,400 k-points, bands at 438 k-points, spin-polarised): 55 s on 16 vCPUs (Intel Xeon).", "Together these used 9.1 vCPU-hours."]}}